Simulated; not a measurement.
{"formula": "K2Ca6Si4O15", "space_group": "P2/c", "property": "point defect", "of": {"defect": "Al on Si's site", "site": ["Si", "4g", 0.2241, 0.2114, 0.2369]}, "method": {"name": "HSE06 supercell at one k-point, with the atoms held where r²SCAN left them after a search in PBEsol, and corrected for its size", "program": "VASP 6.6.1, with our DFT code for the band gap and the permittivities, and pydefect 0.10.1 for the correction"}, "notes": ["Charges from +1 to −1 were calculated, in a supercell of 108 atoms whose images lie 9.2 Å apart. There, at one mean-value k-point, away from Γ, VASP relaxed eleven defect structures with PBEsol, and then, with r²SCAN, the best at each charge that the defect held. A relaxation stops, often at its first step in the second functional, once it is predicted to gain under 4 meV more in the first or 8 meV in the second, and that gain is counted. One that runs out of steps may have up to 50 meV left. The size correction (after Kumagai and Oba) uses a static permittivity of 8.8 to 10.5 by axis. Of two sites it is on the one that is lowest at a charge of −1, by 0.39 eV in PBEsol. Its other charges were started only there, and on another site its levels may differ.", "This Al has no valence electron left to give once the defect's charge is −1, so at +1 the further holes are on the host's atoms. Only the nearest neighbours are listed, so longer bonds may be left out.", "The remaining notes are on the crystal's structure and ground state.", "The gap in r²SCAN is typically 20 to 30% too narrow, by our tests."], "caution": "Some of these results are doubtful; see the notes after them.", "values": {"host_band_gap_eV": 6.66, "stable_charges": [1, 0, -1], "transition_levels": [{"charges": "+1/0", "above_valence_band_eV": 0.25, "below_conduction_band_eV": 6.4}, {"charges": "0/-1", "above_valence_band_eV": 1.12, "below_conduction_band_eV": 5.54}]}, "structure": {"cell": {"a": 7.381, "b": 5.544, "c": 17.156, "beta": 90.33}, "sites": [["K", "4g", 0.0265, 0.2474, 0.417], ["Ca", "2e", 0, 0.7034, 0.25], ["Ca", "2f", 0.5, 0.6505, 0.25], ["Ca", "4g", 0.2455, 0.261, 0.5909], ["Ca", "4g", 0.4898, 0.2342, 0.4194], ["Si", "4g", 0.2241, 0.2114, 0.2369], ["Si", "4g", 0.2673, 0.2492, 0.9341], ["O", "2e", 0, 0.2574, 0.25], ["O", "4g", 0.0726, 0.252, 0.8876], ["O", "4g", 0.2464, 0.072, 0.7156], ["O", "4g", 0.2751, 0.0256, 0.9979], ["O", "4g", 0.2732, 0.3903, 0.1646], ["O", "4g", 0.2935, 0.4937, 0.9867], ["O", "4g", 0.3224, 0.3141, 0.3129], ["O", "4g", 0.4473, 0.2075, 0.8806]], "relaxed_in": "r²SCAN", "starting_structure": "a calculated one from the Open Quantum Materials Database"}, "ground_state": {"method": "r²SCAN", "program": "our DFT code", "energy_above_hull_meV_per_atom": 0, "magnetic_order": "none"}, "notes_on_the_results": {"notes": ["VASP then ran HSE06 on three of the defect's structures and on the perfect cell, with the atoms held. Those are the states that were stable in r²SCAN or might become so, and the hybrid hasn't tested any other charge. The valence-band top is the perfect cell's highest level, moved by r²SCAN's step from its k-point to the true top, and the gap of 6.7 eV is HSE06's by our DFT code.", "As the Fermi level rises through the gap, the defect's charge goes from +1 to 0, then −1. (+1/0) lies 0.25 eV above the valence-band top and 6.40 eV below the conduction-band bottom. (0/−1) lies 1.12 eV above the valence-band top and 5.54 eV below the conduction-band bottom.", "Counting from the valence-band top, the study from r²SCAN's energies, in the same gap, has (0/−1) at 1.29 eV.", "At a charge of −1, it has 4 O at 1.71 to 1.80 Å, where Si had 4 O at 1.59 to 1.69 Å. At a charge of 0, with one unpaired electron and 73% of the atoms' spin on one O, it has 4 O at 1.72 to 1.78 Å, where Si had 4 O at 1.59 to 1.69 Å. At a charge of +1, it has 4 O at 1.67 to 1.78 Å, where Si had 4 O at 1.59 to 1.69 Å, and lies 0.3 Å off the site, and one O atom has moved 1.0 Å off its site, and two O have formed a bond of 1.56 Å.", "At a charge of 0, HSE06 leaves a force of 1.6 eV/Å, net of any in the perfect cell, on an atom, so that state might gain up to some tenths of an eV by relaxing.", "In the study in r²SCAN, the last hole at a charge of +1 is bound hardly more deeply, if at all, than one that traps itself in the perfect crystal, which gains 0.96 eV with its self-interaction avoided. So it may belong or pass to the host, and that charge may not be stable. HSE06 often makes so wide a gap too narrow, by a few tenths of an eV or, in the widest, by over 2 eV, so levels may lie further from one edge or both than is given, and one just inside the true gap may be missed."], "on_the_method": {"known_error": "Only two deep acceptors' levels were checked, which were 0.06 and 0.13 eV deeper than measured."}}, "run_times": {"this_property": ["Our DFT code, r²SCAN single point (54 atoms, 12 k-points): 25 s on 4 vCPUs (AMD EPYC).", "Our DFT code, HSE06 single point with band energies (54 atoms, 8 k-points, bands at 3 k-points): 7.2 min on 16 vCPUs (AMD EPYC).", "Our DFT code, r²SCAN single point with band energies (54 atoms, 24 k-points, bands at 4 k-points): 17 s on 16 vCPUs (AMD EPYC).", "Our DFT code, r²SCAN DFPT Γ-point phonons, permittivity and Born charges with their ground state (54 atoms, 12 k-points, further k-points of its own for the field's response): 3.1 min on 16 vCPUs (AMD EPYC).", "pydefect, finite-size charge corrections, 12 runs: 2 to 6 s each on 4 vCPUs, summing to 47 s.", "Its runs, timed or not, include those on the perfect crystal, and the semilocal search for the defect's structures."]}}